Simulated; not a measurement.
{"formula": "Sr3BiAs", "space_group": "Pmmn", "property": "dielectric response", "method": {"name": "r²SCAN perturbation theory for the field, and r²SCAN+rVV10 finite displacements for the vibrations, at 0 K", "program": "dft", "known_error": "In our tests against measurements, in r²SCAN, electronic permittivities of main-group and closed-shell compounds were typically 4% too high (65 crystals)."}, "notes": ["In our tests on crystals that have gaps under 1.5 eV and no Pb or Bi, the electronic permittivity was up to 40% off.", "The indices and the reflectance, at normal incidence, hold well below the gap and above the vibrations, and the polarisability is by Clausius and Mossotti's relation. A single permittivity is a mean over directions, and the single index and the reflectance follow from the mean electronic permittivity. The principal indices are listed lowest first, and the birefringence is their spread.", "Tensors have x along a and y in the plane of a and b, and a Born tensor is that of the atom at its site's listed position, with a row for each direction of the field. An element's sites are numbered in the structure's order.", "The listed frequencies are harmonic, at Γ and transverse, with each degenerate set given once. Stability away from Γ wasn't calculated.", "The remaining notes are on the crystal's structure and ground state.", "Without spin–orbit coupling, the gap in r²SCAN+rVV10 of a compound of Pb, Bi or Po can be far wider than the real one, as it is in PbTe and Bi₂Te₃.", "With spin–orbit coupling a gap in r²SCAN+rVV10 is usually too narrow, so it needn't be nearer the real one than the gap without."], "caution": "Some of these results are doubtful; see the notes after them.", "structure": {"origin_choice": 2, "cell": {"a": 4.816, "b": 7.645, "c": 9.748}, "sites": [["Sr", "2a", 0.25, 0.25, 0.0714], ["Sr", "4e", 0.25, 0.012, 0.6596], ["Bi", "2b", 0.25, 0.75, 0.1524], ["As", "2a", 0.25, 0.25, 0.3938]], "relaxed_in": "r²SCAN+rVV10", "starting_structure": "a guess, made by putting other elements into another crystal's structure, and relaxing or resizing it with learned potentials"}, "values": {"static_permittivity": null, "electronic_permittivity": 8.49, "ionic_permittivity": null, "refractive_index": 2.91, "principal_refractive_indices": [2.888, 2.907, 2.947], "birefringence": 0.059, "reflectance_below_the_gap": 0.239, "electronic_polarisability_Å3_per_formula_unit": 30.6, "static_permittivity_tensor": null, "electronic_permittivity_tensor": [[8.34, 0, 0], [0, 8.45, 0], [0, 0, 8.69]], "born_charges_e": [{"site": "Sr1", "mean": 1.77, "tensor": [[1.26, 0, 0], [0, 2.33, 0], [0, 0, 1.73]]}, {"site": "Sr2", "mean": 2.29, "tensor": [[2.52, 0, 0], [0, 2.0, 0.28], [0, 0.22, 2.35]]}, {"site": "Bi", "mean": -2.94, "tensor": [[-3.21, 0, 0], [0, -2.87, 0], [0, 0, -2.73]]}, {"site": "As", "mean": -3.41, "tensor": [[-3.08, 0, 0], [0, -3.46, 0], [0, 0, -3.69]]}], "infrared_active_frequencies_cm-1": [10, 69, 71, 76, 79, 130, 138, 139, 144, 153, 166], "permittivity_that_each_adds": null, "other_optical_frequencies_cm-1": [36, 55, 55, 61, 82, 82, 83, 100, 111, 116, 125, 129, 134, 138, 146, 166], "highest_polar_longitudinal_frequency_cm-1": 184}, "ground_state": {"method": "r²SCAN+rVV10", "program": "dft", "energy_above_hull_meV_per_atom": 0, "magnetic_order": "none"}, "notes_on_the_results": {"notes": ["The least direct gap is only 1.14 eV in r²SCAN+rVV10, whose gaps are usually too narrow, and spin–orbit coupling is left out, so the electronic permittivity and the figures that follow from it may be far off.", "The static permittivity is too unsure to count as a result. A polar vibration, at 10 cm⁻¹, is too near zero to tell whether the crystal would distort, since for such a vibration a real frequency under 20 cm⁻¹ can't be told from an imaginary one. As calculated, the static permittivity would be 14.0 along a, 225 along b and 15.7 along c, with a mean of 85.0. The polar vibrations' mean frequency, weighted by what each adds and taken over inverse squares, is only roughly 11 cm⁻¹.", "The lowest optical vibration's kinetic energy is 79% Sr and 21% Bi, and the highest one's 88% Sr and 10% As.", "The structure's symmetry forbids piezoelectricity.", "The remaining notes are on the crystal's structure and ground state.", "Learned potentials relaxed some other structures of this formula and put them higher, and DFT didn't calculate them, so one may still be lower."]}, "run_times": {"this_property": ["r²SCAN+rVV10 finite-difference Γ-point phonons with their ground state, 2 runs (10 atoms): 54 s (60 k-points) and 2.7 min (240 k-points) on 16 vCPUs (AMD EPYC).", "r²SCAN DFPT permittivity and Born charges with their ground state (10 atoms, 60 k-points, 160-point k-mesh for the density and further k-points of its own for the field's response): 1.8 min on 16 vCPUs (AMD EPYC).", "Together these used 85 vCPU-minutes."]}}